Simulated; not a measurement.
{"formula": "FeCoIr2", "space_group": "P4/mmm", "property": "optical response and colour of a metal", "method": {"name": "r²SCAN", "program": "dft", "known_error": "In our tests on 21 metals, its reflectance near 633 nm missed the measured one by 4 percentage points in the median, but by 19 to 28 in copper, TiN and AuAl₂, and in an earlier test by 38 in VN."}, "notes": ["The spectrum is that of independent particles, without local fields or spin–orbit coupling. The free electrons' damping isn't calculated, but taken as 0.1 eV. The transitions between bands are smeared by 0.1 eV, and their lifetimes, which would smooth peaks and dips, are left out.", "A reflectance is a flat surface's at normal incidence, and the colour is that of its mirror reflection in daylight. They and ε are means over polarisations. The film is free-standing and has that mean ε, and the sunlight is AM1.5G. The sphere is far smaller than the wavelength, and a value for a range is a mean over photon energy.", "These are the figures of the magnetic order that is given, and can change much with that order. The plasma energy and colour can be far off if the moments are false. Its magnetic order, with its orbitals, has less symmetry than the structure, and so adds to any difference between polarisations. Domains, or warmth, would average that part out.", "The lowest plasmon is taken as the first energy at which ε₁ rises through zero with an ε₂ under 2, or under 5 if that zero is sharp.", "The remaining notes are on the crystal's structure and ground state.", "r²SCAN puts the magnetic metals Cr, Fe and Co too low in energy beside many of their compounds, so one that has been made can seem unstable, most of all where that element is among its competing phases.", "r²SCAN can give a metal moments that are too large, or that the real one lacks, and can choose the wrong order."], "caution": "The crystal's structure or ground state is in some doubt; see the notes after the results.", "values": {"unscreened_plasma_energy_of_free_electrons_eV": 4.33, "polarisation_of_plasmon_and_onset": "none, as they are those of the mean ε", "lowest_plasmon_eV": null, "interband_onset_eV": null, "reflectance_percent": {"450 nm": 71, "550 nm": 74, "633 nm": 72, "650 nm": 72}, "permittivity_at_633_nm": {"ε1": -16, "ε2": 50}, "interband_ε2": {"0.5 eV": 103, "0.75 eV": 89, "1 eV": 68, "1.25 eV": 54, "1.5 eV": 56, "2 eV": 48, "3 eV": 17, "5 eV": 7.9}, "plasmonic_quality_−ε1/ε2_at_633_nm": 0.32, "colour_CIELAB": {"L*": 89, "a*": -1, "b*": 1, "C*": 2}, "sunlight_absorbed_by_an_opaque_piece_percent": 29, "daylight_through_a_10_nm_film_percent": 9, "width_of_hyperbolic_range_eV": null, "absorption_of_a_small_sphere_in_water_um2_per_um3": {"400 to 700 nm": 8.0, "700 to 1350 nm": 2.4}, "mean_interband_ε2_from_800_to_2500_nm": 72}, "structure": {"cell": {"a": 3.859, "c": 3.503}, "sites": [["Fe", "1a", 0, 0, 0], ["Co", "1c", 0.5, 0.5, 0], ["Ir", "2e", 0, 0.5, 0.5]], "relaxed_in": "r²SCAN", "starting_structure": "a calculated one from the Alexandria database"}, "ground_state": {"method": "r²SCAN", "program": "dft", "energy_above_hull_meV_per_atom": 64, "magnetic_order": "antiferromagnetic"}, "notes_on_the_results": {"notes": ["The mean ε₁ first rises through zero at 1.24 eV, but with an ε₂ of 55 that is too damped to count as a plasmon. The mean ε has no plasmon up to 24 eV.", "The mean ε₂ of the transitions between bands is already over 1 at 0.3 eV, the lowest energy that is looked at, so no onset is given.", "At 633 nm, depending on the polarisation, it reflects 71% across c and 75% along c, a contrast of 5 points by the unrounded values.", "The absorption of a small sphere of it in water has no strong, clear peak between 0.5 and 5 eV, but rises to 64 μm² per μm³ by 5 eV. The sphere's plasmon needs ε₁ near −3.5 and a small ε₂.", "From 0.46 eV to 1.38 eV, ε₁ is negative for one polarisation and positive for another, and that is the widest of several such stretches. But to count as hyperbolic it has to be larger in size than ε₂ in both, and no such range is 0.05 eV wide. Within that stretch it comes nearest at 0.60 eV, where ε is −8.3 + 100i across c and −13 + 118i along c.", "The order of its spins splits polarisations that the structure makes alike, so its contrast between polarisations and any hyperbolic range may owe something to that order, and aren't given as values.", "The remaining notes are on the crystal's structure and ground state.", "In its magnetic order, a distortion strains the crystal by up to 0.4%, which is averaged out in the structure that is given."]}, "run_times": {"this_property": ["r²SCAN single point with independent-particle optics (8 atoms, 1,944 k-points, 972-point k-mesh for the optics, 144 bands, k·p interpolation between the k-points, spin-polarised): 87 s on 16 vCPUs (AMD EPYC)."]}}